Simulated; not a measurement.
{"formula": "LaSe2F", "space_group": "P-1", "property": "band gap under pressure", "method": {"name": "r²SCAN, from cells of slightly less and more volume with the shape and atoms relaxed, at 0 K", "program": "dft", "known_error": "In our tests of r²SCAN on nine mostly stiff crystals without moments, the gap's dE/d ln V was on average 1.0 eV from the measured one and its dE/dP 7 meV per GPa, though a soft crystal's error per GPa can be many times that."}, "notes": ["The remaining notes are on the crystal's structure and ground state.", "The gap in r²SCAN is typically 20 to 30% too narrow, by our tests."], "structure": {"cell": {"a": 4.219, "b": 5.843, "c": 8.449, "alpha": 94.98, "beta": 97.52, "gamma": 110.47}, "sites": [["La", "2i", 0.2049, 0.0214, 0.2928], ["Se", "2i", 0.0732, 0.5409, 0.6457], ["Se", "2i", 0.4815, 0.1938, 0.9745], ["F", "2i", 0.315, 0.085, 0.5815]], "relaxed_in": "r²SCAN", "starting_structure": "a calculated one from the Alexandria database"}, "values": {"gap_slope_with_pressure_meV_per_GPa": -78.7, "gap_slope_with_log_volume_eV": 3.48, "least_direct_gap_slope_with_log_volume_eV": 2.93, "hydrostatic_bulk_modulus_GPa": 44.2}, "ground_state": {"method": "r²SCAN", "program": "dft", "energy_above_hull_meV_per_atom": 67, "band_gap_eV": 1.15, "magnetic_order": "none"}, "notes_on_the_results": {"notes": ["With 2% less and more volume (steps of 0.02 in ln V), and the shape and atoms relaxed, the pressure changes by +0.90 and −0.87 GPa, which is a bulk modulus of 44.2 GPa. Each 1% of volume changes a by 0.29%, b by 0.40% and c by 0.31%, and the angles too.", "The r²SCAN gap changes by −67 meV when squeezed and by +73 meV when stretched, so dE/d ln V is 3.48 eV and dE/dP is −78.7 meV per GPa.", "The least direct gap changes by −59 meV when squeezed and by +59 meV when stretched, so its dE/d ln V is 2.93 eV and its dE/dP is −66.3 meV per GPa."]}, "run_times": {"this_property": ["r²SCAN relaxation in a fixed cell, 11 runs (8 atoms, 216 k-points): from 16 s (3 steps) to 29 s (6 steps) on 16 vCPUs (AMD EPYC), summing to 3.9 min.", "r²SCAN single point with band energies, 3 runs (8 atoms, bands at 110 k-points): from 16 s (60 k-points) to 19 s (56 k-points) on 4 vCPUs (AMD EPYC), summing to 54 s.", "Together these used 67 vCPU-minutes."]}}